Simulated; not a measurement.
{"material": "amorphous Al₆₆Si₃₄ oxynitride with 42% N", "family": "silicate glasses and oxynitrides", "design": {"base": "Al", "second": "Si", "second_percent": 34, "third": null, "third_percent": 0, "fourth": null, "fourth_percent": 0, "nitrogen": 42}, "nominal_atomic_percent": {"Al": 27.73, "N": 24.35, "O": 33.63, "Si": 14.28}, "method": "The learned potential PET-MAD-S 1.6 cooled 6 melts of about 100 atoms (starting temperature 4100 to 4400 K) at 90 to 96 K/ps, with its pressure corrected to DFT's, to 45% of their starting temperature, and then to 300 K in a few ps. r²SCAN+rVV10 then relaxed each glass's atoms and volume at 0 K. Springs kept the hot anions from pairing. So fast a quench leaves more disorder than a real glass has, and the composition may really crystallise or unmix. VASP then calculated the cells in r²SCAN+rVV10 at one k-point, without spin. A cell counts as relaxed if no force is over 0.15 eV/Å. A learned potential proposes how the ions follow a strain or a field, and directions in which it slides are pinned. That can leave one cell's modulus a fifth too high. The moduli are Voigt's averages, an upper bound. Neighbours are counted within 1.32 times the cation's usual distance to its three nearest anions, and their means are over the cations. The mean bond length averages each kind of bond's median. The formation energy is from the elements' crystals and molecules, whose runs had their own cutoff and k-meshes, with no correction. The electrons' responses are plain r²SCAN's. The spectrum is of independent electrons on a finer mesh, with the empty bands raised by HSE06's shift. Tauc's line is fitted where α is 30,000 to 200,000 per cm, and no gap is given where it ends well below the cells' lowest transitions. The index is at 633 nm, from ε∞ in a finite field, with that spectrum's dispersion.", "check_against_measurements": {"summary": "Against measurements on dense films and bulk glasses of oxides and oxynitrides, this method's mean error, and its root-mean-square error in a change, were: density 1% low and 5% (45 cases); Young's modulus 18% low and 21% (29 cases); index 1% high and 3% (34 cases); dielectric constant κ 3% low and 37% (76 cases); Tauc gap 13% low and 23% (31 cases, and 1 with no value). Over amorphous materials of all sorts, they were 1% high and 2% for 50 bond lengths, and 1% high and 13% for 53 coordination numbers. No formation energy or thermal conductivity was compared.", "properties": {"density": {"bar": "met", "least_change_taken_as_resolved": "12%"}, "Young's modulus": {"bar": "missed, with an error in a change of 21% (23% among films), against a bar of 11% and 64% for predicting no change", "least_change_taken_as_resolved": "26%"}, "refractive index": {"bar": "missed, with an error in a change of 4.1% among films, against a bar of 3.5% and 19% for predicting no change", "least_change_taken_as_resolved": "7%"}, "dielectric constant κ": {"bar": "missed, with an error in a change of 37% (45% among films), against a bar of 15% and 90% for predicting no change", "least_change_taken_as_resolved": "57%"}, "Tauc gap": {"bar": "missed, with an error in a change of 23%, against a bar of 9% and 39% for predicting no change", "least_change_taken_as_resolved": "26%"}, "mean bond length": {"bar": "missed, with an error in a change of 2.7% among films, against a bar of 2% and 22% for predicting no change", "least_change_taken_as_resolved": "4%"}, "mean coordination number": {"bar": "missed, with an error in a change of 13% (15% among films), against a bar of 10% and 69% for predicting no change", "least_change_taken_as_resolved": "17%"}}}, "density_g_per_cm3": {"mean": 3.035, "standard_error": 0.021, "cells": 6}, "youngs_modulus_gpa": {"mean": 176.235, "standard_error": 6.756, "cells": 6}, "refractive_index": {"mean": 1.818, "standard_error": 0.005, "cells": 4}, "static_dielectric_constant": {"mean": 8.685, "standard_error": 0.11, "cells": 4}, "tauc_gap_ev": {"mean": 4.78, "standard_error": 0.097, "cells": 4}, "mean_coordination": {"mean": 4.254, "standard_error": 0.029, "cells": 6}, "mean_bond_length_angstrom": {"mean": 1.799, "standard_error": 0.004, "cells": 6}, "formation_energy_ev_per_atom": {"mean": -2.263, "standard_error": 0.011, "cells": 6}, "reuss_lower_bound_on_youngs_modulus_gpa": 166.502, "neighbours": {"Al": {"N": {"number": 1.958, "median_distance_angstrom": 1.894}, "O": {"number": 2.422, "median_distance_angstrom": 1.815}}, "N": {"Al": {"number": 2.226, "median_distance_angstrom": 1.894}, "Si": {"number": 1.301, "median_distance_angstrom": 1.718}}, "O": {"Al": {"number": 1.99, "median_distance_angstrom": 1.815}, "Si": {"number": 0.767, "median_distance_angstrom": 1.655}}, "Si": {"N": {"number": 2.209, "median_distance_angstrom": 1.718}, "O": {"number": 1.802, "median_distance_angstrom": 1.655}}}, "spectrum": {"note": "Near and below the gap it includes the defect states that so fast a quench leaves.", "photon_energy_ev": [3.8, 4.3, 4.8, 5.3, 5.8, 6.3, 6.8, 7.3, 7.8], "epsilon_2": [0.002, 0.01, 0.054, 0.123, 0.263, 0.498, 0.738, 1.121, 1.657]}, "notes_on_the_results": {"remarks": ["HSE06's highest filled and lowest empty levels at Γ, which may be a defect's, lie 4.26, 4.48, 3.98, 3.87 eV apart in the cells. It puts the six levels on each side of the gap 0.93 eV further apart, on average, than r²SCAN does.", "Tauc's line is fitted to the cells' mean r²SCAN spectrum of independent electrons, raised by that much, where α is 30,000 to 200,000 cm⁻¹. α first reaches 10,000 cm⁻¹ at 5.15 eV and 100,000 cm⁻¹ at 6.70 eV.", "The cells' own indices are 1.819, 1.830, 1.804, 1.821, and those cells' mean density is 3.016 g/cm³."]}, "run_times": ["melt and quench on the learned potential PET-MAD-S 1.6 (with VASP's single points, to correct its pressure), 6 runs (100 atoms): 5,407 to 8,037 s each on 4 vCPUs (AMD EPYC).", "r²SCAN+rVV10 relaxation in VASP, 6 runs (100 atoms): 181 to 380 s each on 16 vCPUs (AMD EPYC, Intel Xeon).", "r²SCAN response to a field in VASP, 4 runs (100 atoms): 422 to 983 s each on 16 vCPUs (AMD EPYC, Intel Xeon).", "r²SCAN+rVV10 force constants in VASP, 4 runs (100 atoms): 369 to 689 s each on 16 vCPUs (AMD EPYC, Intel Xeon).", "r²SCAN+rVV10 elastic constants in VASP, 6 runs (100 atoms): 587 to 1,002 s each on 16 vCPUs (AMD EPYC, Intel Xeon).", "HSE06 levels in VASP, 4 runs (100 atoms): 99 to 146 s each on 16 vCPUs (AMD EPYC, Intel Xeon).", "r²SCAN optical spectrum in VASP, 4 runs (100 atoms): 317 to 472 s each on 16 vCPUs (AMD EPYC, Intel Xeon)."]}